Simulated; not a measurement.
{"formula": "FeSeS", "space_group": "Pmn2_1", "property": "surface energy and band edges", "of": {"face": "(0 0 1)", "terminations": ["S, with Fe at 1.31 Å beneath it as cut", "Se, with Fe at 1.38 Å beneath it as cut"]}, "method": {"name": "r²SCAN on a slab, with HSE06 for the band edges that are marked so", "program": "dft", "known_error": "In our tests on ten faces, ionisation energies were on average 0.4 eV off in HSE06 and 0.8 in r²SCAN, and up to 1.1 and 1.7 too low (MgO), and seven faces' affinities 0.3 and 0.4 eV off on average, and up to 0.9 and 1.2; the surface energy is untested."}, "notes": ["The slab has no spin, so any moment that Fe would take up at the face is left out.", "The band edges given are the crystal's own.", "Broken Se–S bonds may be left dangling, and a face that rebonds can have a far lower energy and other band edges.", "The surface stress is rough: in our test on one face of a metal, it went from 0.8 to 1.9 N/m with the mesh and the thickness.", "The cut isn't flat, but goes round some atoms.", "The cut breaks 10.3 Se–S (2.39 Å), 5.1 Fe–S (2.23 Å) and 5.1 Fe–Se (2.36 Å) bonds per nm², for the two new faces together.", "The slab's two sides differ, so its energy and stress are their means, and any pair of numbers is in the order of the terminations.", "The slab is bare and stoichiometric. A learned potential (PET-OMat) chose its cut and starting positions, from which r²SCAN relaxed it, with its middle held. A reconstruction may have been missed."], "caution": "Some of these results are doubtful; see the notes after them.", "structure": {"cell": {"a": 3.482, "b": 5.588, "c": 4.611}, "sites": [["Fe", "2a", 0, 0.2378, 0], ["Se", "2a", 0, 0.6264, 0.201], ["S", "2a", 0, 0.8806, 0.785]], "relaxed_in": "r²SCAN", "starting_structure": "a calculated one from the Open Quantum Materials Database", "slab": {"atoms": 30, "thickness_A": 23.1, "surface_cell": {"a": 3.48, "b": 5.59, "gamma": 90.0}}}, "values": {"mean_surface_energy_J_per_m2": 1.49, "ionisation_energy_eV": [5.77, 5.68], "electron_affinity_eV": [4.76, 4.67], "ionisation_energy_hse06_eV": [6.43, 6.1], "electron_affinity_hse06_eV": [4.66, 4.33], "work_function_eV": [5.63, 5.54], "mean_tensile_surface_stress_averaged_over_directions_N_per_m": 1.6, "outer_atoms_move_out_from_slab_middle_A": [{"S": -0.09}, {"Se": 0.04}]}, "ground_state": {"method": "r²SCAN", "program": "dft", "energy_above_hull_meV_per_atom": 32, "magnetic_order": "none"}, "notes_on_the_results": {"notes": ["The slab has no gap, because its faces have states of their own or charge passes between them. Moments or a larger reconstruction could open a gap and lower the energy.", "The band edges in HSE06 rest on its gap for the crystal, of 1.77 eV. If this gap lies between the filled and the empty d levels of Fe, HSE06 may overstate it, since in pyrite it sets such levels over 1 eV farther apart than GW does (Zhang and Jiang, 2021, Front. Chem. 9, 747972).", "HSE06 was run on a mesh that is coarse for a slab with no gap, so its band edges are less sure.", "The remaining notes are on the crystal's structure and ground state.", "Another structure of this formula, one from Alexandria in space group P2_1/c, lies 5 meV per atom below the crystal.", "At its size, the gap in r²SCAN is typically 20 to 40% too narrow, by our tests, and can be under half the real one."]}, "run_times": {"this_property": ["The learned potential PET-OMat, first guess at the structure, which DFT may not use (6 atoms): 9 s on 4 vCPUs (Intel Xeon).", "The learned potential PET-OMat, screening and relaxations of candidate slabs, 3 runs (at most 128 atoms): from 38 s (1 face) to 2.5 min (13 faces) on 16 vCPUs, summing to 3.9 min.", "r²SCAN single point, 8 runs: from 14 s (6 atoms, 2,400 k-points) to 69 s (30 atoms, 160 k-points, cell with vacuum) on 16 vCPUs, summing to 4.0 min.", "r²SCAN single point, 9 runs: from 9 s (6 atoms, 144 k-points) to 71 s (24 atoms, 63 k-points, cell with vacuum) on 4 vCPUs, summing to 4.2 min.", "r²SCAN relaxation in a fixed cell, 6 runs (cell with vacuum): from 14 s (30 atoms, 9 k-points, 7 steps) to 52 s (30 atoms, 77 k-points, 4 steps) on 16 vCPUs (AMD EPYC), summing to 2.6 min.", "r²SCAN relaxation in a fixed cell (18 atoms, 20 k-points, cell with vacuum, 5 steps): 31 s on 4 vCPUs (AMD EPYC).", "r²SCAN single point with band energies, 2 runs (cell with vacuum): 32 s (24 atoms, 63 k-points, bands at 37 k-points) and 50 s (42 atoms, 30 k-points, bands at 28 k-points) on 16 vCPUs.", "r²SCAN single point with band energies, 2 runs (6 atoms, bands at 1 k-point): 6 s (72 k-points) and 8 s (192 k-points) on 4 vCPUs.", "HSE06 single point with band energies (6 atoms, 192 k-points, bands at 7 k-points): 35 s on 16 vCPUs (AMD EPYC).", "HSE06 single point, 3 runs (cell with vacuum): from 42 s (18 atoms, 20 k-points) to 2.1 min (18 atoms, 24 k-points) on 16 vCPUs, summing to 3.7 min.", "Together these used 4.6 vCPU-hours.", "These runs were for 3 cuts of its faces together."]}}